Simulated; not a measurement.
{"material": "amorphous SiO₂/largely crystalline HfO₂ with an oxide layer of 50% Mg and 50% Y", "family": "dipole layers between amorphous silica and largely crystalline hafnia", "design": {"dopant": "Mg", "codopant": "Y", "share": 50}, "added_cations_1e14_per_cm2": {"Mg": 3.63, "Y": 3.63}, "method": "Learned potentials made this structure. NEP89 quenched the two films, and PET-MAD relaxed them, and then, with every mass set to 25 u, melted the middle of the stack at 5000 K, held it at 3200 K for 4.5 ps, cooled it to 1400 K in 9 ps and then to 100 K, and relaxed it. r²SCAN at 500 eV (PAW, Γ point, dipole correction) then relaxed it for up to 12 steps, towards 0.12 eV/Å. Atoms tagged 0 stayed where the potentials put them, and those tagged 2 moved as one body. The undoped stacks' and crystalline oxides' values were calculated beforehand in the DFT code, with the same PAW files. A threshold shift is the vacuum step of a blank, which is the same stack with a layer of HfO₂, less this stack's.", "check_against_measurements": "This method missed its check: for six elements, differences between mean shifts were 0.32 V off, where 0.25 was allowed and predicting no change gives 0.44. That supports a large change's direction, and not its size. The other quantities are unchecked. Measured with Y alone, in other stacks: −0.14 V for 0.1 nm of its oxide, and −0.22 V for 0.7 nm (Zheng et al., IEEE Transactions on Electron Devices, 2022).", "limits": "There is no silicon channel, gate metal or fixed charge, and the layer was put at the interface by hand. The potentials have no explicit long-range electrostatics. PET-MAD's energies favour large dipoles more than r²SCAN's do, so it probably exaggerates differences between layers. The slab's free faces can set its gap. The melt's height is fixed by an assumed volume for each oxide, which the added thickness mostly repeats.", "note": "This is one small glass. Its step scatters from glass to glass by 0.6 to 1.2 V, depending on the layer, so only the mean of many is a prediction. A state's shares are as the DFT code divides it among the atoms, and another division would give other shares.", "zero_of_the_shifts": "The blank only adds HfO₂ to HfO₂, which should shift nothing, yet its vacuum step lies 0.26 ± 0.05 V from that of the stack with no layer, for an unknown cause. So the zero of these shifts is unsure by about that much, and those from the blank were mostly more negative than the measured ones.", "threshold_shift_of_all_cells_V": {"mean": -0.422, "standard_error": 0.072, "cells": 128, "mean_from_the_stack_with_no_layer": -0.158}, "r2SCAN": {"vacuum_step_hafnia_less_silica_eV": -1.453, "slab_gap_eV": 4.226, "highest_filled_state_shares": {"O": 0.94, "Si": 0.04, "Hf": 0.0, "Y": 0.0, "Mg": 0.01}, "lowest_empty_state_shares": {"O": 0.39, "Si": 0.0, "Hf": 0.61, "Y": 0.0, "Mg": 0.0}, "threshold_shift_V": -0.401, "largest_force_left_eV_per_angstrom": 0.278, "dopants": {"Mg": {"effective_coordination_number": 3.91, "oxygen_bond_angstrom": 2.009, "share_of_its_oxygens_on_Si": 0.5, "share_of_its_oxygens_on_Hf": 0.44}, "Y": {"effective_coordination_number": 5.29, "oxygen_bond_angstrom": 2.305, "share_of_its_oxygens_on_Si": 0.44, "share_of_its_oxygens_on_Hf": 0.5}}, "Si_O_Si_bridges": 41, "oxygens_on_one_Si": 14, "O_O_bonds": 0}, "structure_from_the_learned_potentials": {"cell_angstrom": [10.5, 10.5, 29.0], "elements": "O O O O O O O O O O Si O O Si O Si O Si Si Si O O Si O Si Si O O O O O O O O O Si Si Si Si O O O O Si Si Si Si O O O O O O Si O Si Si Si O Si Si O O O Si O O O O O O O Hf O O Hf O O O Hf Hf O Hf O Hf Hf Hf Hf O Hf O O Hf O O O Hf Hf Hf O O O O O O O O O O O O Hf Hf O Hf Hf O O O Hf O O Hf O O O O O Hf O O O O O O Hf O O Hf O O O O Hf O Y Y Y O Y O O Mg O O O O Mg Mg Mg O O", "tags": "000000101001100110010111001110000001011111110011010100101011101010111111111211222211112211212122112222211112221211221211111121212122122122112222111111111111111111", "positions_angstrom": [[5.554, 1.892, 6.421], [6.562, 4.452, 5.913], [10.26, 9.547, 7.859], [0.335, 1.472, 8.978], [4.855, 10.169, 7.786], [3.696, 0.195, 5.445], [8.725, 7.333, 15.691], [0.95, 10.071, 5.532], [4.179, 6.346, 11.092], [6.982, 8.707, 7.887], [5.445, 3.518, 6.716], [4.974, 0.281, 15.409], [3.004, 8.611, 10.517], [2.313, 3.588, 6.349], [0.058, 5.784, 8.124], [3.55, 7.22, 9.855], [2.155, 10.405, 15.385], [0.138, 5.9, 6.51], [1.889, 1.726, 8.581], [8.066, 5.827, 15.986], [4.656, 7.613, 8.691], [2.306, 6.468, 9.198], [6.031, 8.428, 13.377], [7.861, 3.395, 9.637], [2.177, 0.62, 5.905], [10.296, 10.442, 9.187], [6.398, 7.174, 12.394], [2.196, 0.064, 12.092], [4.538, 1.237, 11.646], [8.821, 9.131, 5.828], [3.919, 3.954, 6.258], [5.776, 3.847, 8.305], [0.394, 7.495, 6.16], [2.238, 0.575, 7.514], [6.264, 9.827, 5.645], [5.824, 0.288, 11.316], [7.304, 8.705, 6.273], [1.746, 9.213, 11.315], [0.862, 5.733, 9.54], [0.572, 5.407, 12.987], [8.819, 0.549, 9.708], [6.515, 5.548, 10.409], [4.804, 7.96, 14.279], [2.948, 1.434, 11.527], [7.601, 5.665, 6.356], [6.919, 4.729, 9.109], [8.933, 8.339, 14.376], [5.83, 9.806, 12.59], [7.612, 5.646, 7.978], [5.43, 4.664, 12.763], [9.173, 5.46, 5.909], [9.358, 7.409, 13.093], [2.057, 3.175, 7.897], [10.387, 9.056, 6.316], [0.529, 9.574, 10.336], [5.102, 0.3, 6.302], [5.635, 5.906, 11.717], [5.566, 8.991, 8.651], [1.068, 4.33, 10.188], [3.592, 10.386, 16.141], [8.36, 2.007, 10.483], [7.103, 7.134, 5.818], [6.28, 9.541, 17.784], [1.957, 2.213, 5.483], [0.158, 6.807, 12.288], [1.336, 4.87, 5.999], [5.766, 9.713, 10.087], [9.402, 2.496, 11.598], [2.422, 2.735, 12.343], [0.063, 6.697, 10.676], [2.737, 1.546, 9.928], [7.001, 1.384, 11.226], [4.873, 2.779, 17.612], [3.168, 3.788, 18.214], [8.288, 7.087, 19.865], [1.334, 7.212, 22.022], [1.446, 7.372, 15.805], [8.497, 4.482, 19.676], [8.334, 5.847, 23.498], [10.084, 4.547, 23.127], [4.836, 1.963, 22.025], [4.836, 5.844, 23.495], [10.014, 5.767, 19.268], [8.236, 1.629, 19.948], [1.133, 3.17, 18.035], [8.155, 8.233, 17.893], [6.582, 9.796, 23.124], [6.587, 4.551, 23.125], [1.138, 4.375, 19.769], [4.671, 8.261, 18.511], [6.583, 8.324, 21.733], [5.284, 3.183, 15.763], [1.333, 1.962, 22.027], [10.087, 7.591, 18.121], [1.333, 8.652, 23.548], [8.332, 0.594, 23.502], [6.895, 0.344, 16.043], [9.976, 0.523, 19.354], [10.082, 9.798, 23.125], [3.085, 3.073, 21.741], [10.084, 3.074, 21.739], [8.331, 8.653, 23.545], [4.838, 3.404, 23.552], [2.702, 9.108, 19.033], [3.229, 6.67, 17.844], [4.78, 6.649, 19.915], [4.853, 1.729, 19.758], [4.831, 0.594, 23.497], [10.084, 8.323, 21.735], [3.084, 8.325, 21.735], [3.544, 0.964, 17.467], [8.334, 7.212, 22.02], [2.845, 5.496, 19.477], [3.75, 8.848, 16.722], [4.833, 7.212, 22.021], [3.085, 4.547, 23.127], [1.402, 1.519, 19.721], [1.335, 5.843, 23.496], [7.388, 8.901, 14.259], [6.804, 5.702, 19.369], [8.55, 9.873, 16.649], [8.27, 5.822, 17.602], [1.461, 8.095, 17.725], [1.386, 6.916, 19.754], [8.335, 3.404, 23.552], [4.938, 9.681, 19.91], [10.081, 5.795, 21.54], [0.524, 10.076, 17.832], [8.334, 1.961, 22.027], [8.4, 9.689, 19.347], [1.334, 3.401, 23.555], [3.077, 0.546, 21.541], [6.096, 4.055, 18.505], [3.084, 5.796, 21.541], [10.08, 0.545, 21.542], [3.208, 0.442, 19.488], [4.834, 8.652, 23.548], [6.581, 0.546, 21.541], [6.601, 0.316, 19.428], [7.941, 1.716, 15.131], [1.331, 0.593, 23.499], [6.586, 5.796, 21.538], [6.587, 3.074, 21.738], [3.083, 9.799, 23.126], [1.285, 8.111, 12.5], [4.307, 6.465, 15.705], [10.378, 0.743, 15.996], [0.85, 5.068, 15.299], [6.678, 1.573, 17.717], [6.939, 3.609, 14.439], [0.414, 4.985, 17.51], [6.535, 5.661, 15.466], [3.57, 4.068, 13.236], [9.831, 2.032, 17.991], [8.876, 4.672, 15.191], [10.092, 9.449, 14.547], [6.278, 7.126, 17.922], [8.009, 2.987, 18.542], [0.501, 3.54, 11.771], [1.476, 8.808, 14.447], [1.043, 2.809, 16.068], [2.991, 5.094, 14.749]]}, "structure_after_r2SCAN": {"cell_angstrom": [10.5, 10.5, 29.0], "elements": "O O O O O O O O O O Si O O Si O Si O Si Si Si O O Si O Si Si O O O O O O O O O Si Si Si Si O O O O Si Si Si Si O O O O O O Si O Si Si Si O Si Si O O O Si O O O O O O O Hf O O Hf O O O Hf Hf O Hf O Hf Hf Hf Hf O Hf O O Hf O O O Hf Hf Hf O O O O O O O O O O O O Hf Hf O Hf Hf O O O Hf O O Hf O O O O O Hf O O O O O O Hf O O Hf O O O O Hf O Y Y Y O Y O O Mg O O O O Mg Mg Mg O O", "tags": "000000101001100110010111001110000001011111110011010100101011101010111111111211222211112211212122112222211112221211221211111121212122122122112222111111111111111111", "positions_angstrom": [[5.554, 1.892, 6.421], [6.562, 4.452, 5.913], [10.26, 9.547, 7.859], [0.335, 1.472, 8.978], [4.855, 10.169, 7.786], [3.696, 0.195, 5.445], [8.88, 7.226, 15.338], [0.95, 10.071, 5.532], [4.193, 6.396, 11.113], [6.982, 8.707, 7.887], [5.445, 3.518, 6.716], [5.094, 0.351, 15.19], [2.932, 8.563, 10.297], [2.313, 3.588, 6.349], [0.058, 5.784, 8.124], [3.558, 7.14, 9.806], [2.286, 10.448, 14.896], [0.138, 5.9, 6.51], [1.889, 1.726, 8.581], [8.428, 5.618, 15.542], [4.656, 7.613, 8.691], [2.419, 6.218, 9.164], [6.122, 8.32, 13.309], [7.815, 3.378, 9.703], [2.177, 0.62, 5.905], [10.296, 10.442, 9.187], [6.46, 7.113, 12.297], [2.247, -0.033, 11.991], [4.548, 1.235, 11.671], [8.821, 9.131, 5.828], [3.919, 3.954, 6.258], [5.776, 3.847, 8.305], [0.394, 7.495, 6.16], [2.238, 0.575, 7.514], [6.264, 9.827, 5.645], [5.801, 0.24, 11.355], [7.304, 8.705, 6.273], [1.754, 9.152, 11.194], [0.913, 5.6, 9.478], [0.676, 5.371, 12.785], [8.858, 0.62, 9.827], [6.507, 5.619, 10.325], [5.123, 7.766, 14.412], [2.948, 1.385, 11.509], [7.601, 5.665, 6.356], [6.919, 4.729, 9.109], [9.093, 8.289, 14.078], [5.7, 9.699, 12.588], [7.612, 5.646, 7.978], [5.562, 4.54, 12.586], [9.173, 5.46, 5.909], [9.394, 7.349, 12.784], [2.057, 3.175, 7.897], [10.387, 9.056, 6.316], [0.463, 9.553, 10.342], [5.102, 0.3, 6.302], [5.639, 5.858, 11.656], [5.566, 8.991, 8.651], [0.926, 4.174, 10.116], [3.64, 10.424, 15.774], [8.312, 2.035, 10.584], [7.103, 7.134, 5.818], [6.46, 9.389, 17.278], [1.957, 2.213, 5.483], [0.249, 6.755, 12.102], [1.336, 4.87, 5.999], [5.792, 9.736, 10.079], [9.178, 2.673, 11.834], [2.433, 2.631, 12.386], [0.168, 6.669, 10.51], [2.754, 1.528, 9.913], [7.001, 1.341, 11.377], [5.07, 2.61, 16.962], [3.44, 3.695, 17.701], [8.425, 6.905, 19.374], [1.53, 7.024, 21.528], [1.469, 7.288, 15.47], [8.645, 4.288, 19.226], [8.529, 5.658, 23.004], [10.28, 4.359, 22.633], [5.032, 1.775, 21.531], [5.032, 5.655, 23.0], [10.207, 5.559, 18.814], [8.415, 1.477, 19.443], [1.422, 2.978, 17.61], [8.362, 8.066, 17.468], [6.778, 9.608, 22.63], [6.782, 4.362, 22.631], [1.393, 4.179, 19.334], [4.854, 8.12, 17.979], [6.778, 8.135, 21.238], [5.352, 3.174, 15.09], [1.529, 1.773, 21.533], [10.254, 7.434, 17.743], [1.528, 8.464, 23.054], [8.528, 0.406, 23.008], [7.108, 0.159, 15.589], [10.159, 0.362, 18.873], [10.278, 9.609, 22.631], [3.28, 2.885, 21.247], [10.28, 2.885, 21.245], [8.526, 8.465, 23.05], [5.033, 3.215, 23.058], [2.87, 8.921, 18.733], [3.463, 6.552, 17.336], [4.984, 6.49, 19.414], [5.059, 1.546, 19.281], [5.026, 0.406, 23.003], [10.28, 8.135, 21.241], [3.28, 8.136, 21.241], [3.509, 1.033, 17.052], [8.529, 7.023, 21.526], [3.067, 5.352, 18.973], [3.708, 8.949, 16.433], [5.029, 7.024, 21.527], [3.281, 4.359, 22.633], [1.587, 1.358, 19.28], [1.53, 5.654, 23.002], [7.557, 8.912, 13.987], [6.977, 5.506, 18.876], [8.762, 9.774, 16.271], [8.532, 5.582, 17.154], [1.642, 7.977, 17.363], [1.585, 6.73, 19.274], [8.53, 3.216, 23.058], [5.144, 9.508, 19.402], [10.277, 5.606, 21.046], [0.739, 9.926, 17.392], [8.53, 1.772, 21.533], [8.573, 9.535, 18.898], [1.529, 3.213, 23.061], [3.272, 0.357, 21.047], [6.242, 3.958, 17.835], [3.28, 5.608, 21.047], [10.275, 0.357, 21.048], [3.392, 0.266, 19.03], [5.029, 8.463, 23.054], [6.777, 0.357, 21.047], [6.778, 0.18, 18.939], [8.181, 1.583, 14.743], [1.526, 0.405, 23.005], [6.781, 5.607, 21.044], [6.782, 2.886, 21.244], [3.278, 9.61, 22.632], [1.388, 8.007, 12.343], [4.858, 5.879, 15.448], [10.572, 0.709, 15.544], [1.172, 5.024, 14.984], [6.849, 1.457, 17.217], [7.493, 3.414, 13.755], [0.667, 4.815, 17.131], [6.969, 5.339, 14.937], [3.986, 3.542, 13.429], [10.056, 1.892, 17.526], [9.305, 4.529, 14.735], [10.255, 9.385, 14.171], [6.464, 6.932, 17.382], [8.228, 2.828, 18.01], [0.539, 3.536, 11.815], [1.652, 8.729, 14.205], [1.278, 2.684, 15.646], [3.242, 4.935, 14.504]]}, "run_times": ["melt and quench of 2 cells with the learned potential PET-MAD, 64 runs (162 atoms): 3,751 to 5,517 s each on 4 vCPUs (AMD EPYC).", "r²SCAN relaxation, 128 runs (162 atoms): 134 to 1,151 s each on 16 vCPUs (AMD EPYC, Intel Xeon).", "HSE06 single point, 4 runs (162 atoms): 426 to 586 s each on 16 vCPUs (AMD EPYC)."]}